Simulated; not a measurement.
{"title": "Diffusion of Bi through Ta₂C, by Ta vacancies", "series": ["Bi in conducting carbides, on a metal's site", "Guests in Ta₂C, on the Ta site"], "method": "Plane-wave PAW DFT in our DFT code, in a neutral periodic cell of the ideal crystal, of fixed size, at 0 K, with no zero-point energy or spin–orbit coupling. The learned potentials PET-MAD-S 1.6 and PET-OMat-S 1.0 proposed starting structures, and give none of the values. r²SCAN relaxed them with quicker settings: a 2×2×2 k-mesh, a smearing of 0.2 eV, coarser grids, larger cores for a host's late metals, and plane waves that fade out around 390 eV. r²SCAN's energies are single points at those structures, on a 6×6×6 mesh (interpolated from a coarser one) with that cutoff at 390 eV and a search for lower electronic and magnetic states, and are extrapolated from a smearing of 0.1 eV to none. PBEsol, RPBE and optB86b-vdW gave single points on the coarse mesh, with spin only where r²SCAN has moments and with those structures stretched to each one's own lattice, and take r²SCAN's correction for the mesh. Tantalum has 13 valence electrons.", "search": "As the barrier was high, each potential led a search of its own. In the one that is kept, the potential found 54 forms and tried 270 paths between them. Over both, r²SCAN made 46 relaxations, screened the saddles that could matter by single points, and made 42 climbing-image elastic bands, from bent starts. No saddle's vibrations were calculated. The search allows one vacancy, within 5.5 Å of the guest, and at most one host atom on a wrong site, so it leaves out clusters of vacancies. This is diffusion through the perfect lattice, while in a real film grain boundaries are often much faster.", "definitions": "The migration barrier is the highest saddle of the lowest path found on which the guest can travel without end, over the defect's lowest form. The pair has to travel as a whole, so the vacancy must also get round the guest, or leave it and come back. A binding energy is positive where the two attract. The activation energies are the highest saddle over the lone guest on its site, with and without the cost of making the vacancy, and hold at low temperature while few guests are paired. But where a vacancy costs less than the binding energy, most guests on these sites are paired in equilibrium, so the one with equilibrium vacancies counts from the pair, and equals the migration barrier. Clusters aren't allowed for. A guest that prefers another sort of site has to pay that difference too. A removed host atom goes to a reservoir at either of two limits. Each is where the host meets that pure element (body-centred cubic Ta; diamond) or, if that comes first, where the other element's vacancies cost nothing. Each method has its own limits, which are named as in r²SCAN. These are outer bounds, which ignore antisites, the host's other compounds and any that the guest would form. A relaxation volume is by how much the defect would swell the crystal at a fixed shape (which the bulk modulus also assumes), and directions are on the conventional cell's three axes.", "known_errors": "Against measurements, the main method's activation energies with equilibrium vacancies, taken at a pure element's chemical potential or midway between the two and not at these records' narrower limits, were 51% off on average (2.25 eV, and at worst 101% too high, for Mo in MoSi₂) for 10 cases in TiC, ZrC, NbC, NiAl, MoSi₂, TiSi₂, CoSi₂ and TiN, and 9 were too high. That misses our mark for the values. The other functionals erred alike. The cell's size and the search's limits explain a part. The rest, which wasn't tested, is probably that real samples are off stoichiometry, and diffuse by clusters of defects or along boundaries. So diffusion in a real film may be many decades faster. The barrier wasn't checked apart from the other terms. In tests, a final mesh 1.6 times as dense moved 9 barriers by 0.01 eV on average (0.4% of their size, and 0.03 eV at most), and 21 vacancies' formation energies by 0.03 eV on average (1.4% of their size, and 0.13 eV at most). Cells of twice the size moved 14 barriers by 0.09 eV on average (3.0% of their size, and 0.39 eV at most), and 12 vacancies' formation energies by 0.07 eV on average (2.3% of their size, and 0.29 eV at most). VASP in our DFT code's place moved 7 barriers by 0.01 eV on average (0.3% of their size, and 0.02 eV at most), and 4 vacancies' formation energies by 0.01 eV on average (0.3% of their size, and 0.02 eV at most). The search can miss a lower path or form. Of 53 routes that a test searched again, twice as hard and with other potentials, 4 ended with a saddle or a resting form over 0.1 eV lower, and 2 with one that much higher, by up to 23% of the barrier. Binding energies are less sure in proportion. The denser mesh moved 7 of them by 0.03 eV on average (9% of their size, and 0.06 eV at most), and the larger cells moved 10 by 0.04 eV (10%, and 0.14 eV at most).", "doubts": ["Some of these results are doubtful; see the notes after them."], "host": {"name": "Ta₂C", "structure": "anti-CdI₂ type", "space_group": "P-3m1 (164)", "r²SCAN lattice constants, Å": [3.11, 3.11, 4.942], "r²SCAN bulk modulus, GPa": 270, "supercell": "108 sites, at least 11.85 Å from their images", "formation energy, eV per atom": {"r²SCAN": -0.73, "PBEsol": -0.67, "RPBE": -0.66, "optB86b-vdW": -0.66}, "r²SCAN mean Bader charges, e": {"Ta": 1.0, "C": -2.01}, "r²SCAN chemical potentials, in eV from the pure elements'": {"Ta-rich": {"Ta": 0.0, "C": -2.19}, "C-rich": {"Ta": -1.1, "C": 0.0}}}, "values": {"migration barrier, eV": {"r²SCAN": 4.79, "PBEsol": 4.12, "RPBE": 4.39, "optB86b-vdW": 4.25}, "vacancy's formation energy, eV": {"against pure Ta": {"r²SCAN": 5.46, "PBEsol": 5.68, "RPBE": 5.16, "optB86b-vdW": 5.49}, "Ta-rich": {"r²SCAN": 5.46, "PBEsol": 5.68, "RPBE": 5.16, "optB86b-vdW": 5.49}, "C-rich": {"r²SCAN": 4.36, "PBEsol": 4.68, "RPBE": 4.17, "optB86b-vdW": 4.5}}, "activation energy with equilibrium vacancies, eV": {"Ta-rich": {"r²SCAN": 7.36, "PBEsol": 7.28, "RPBE": 6.91, "optB86b-vdW": 7.09}, "C-rich": {"r²SCAN": 6.27, "PBEsol": 6.28, "RPBE": 5.92, "optB86b-vdW": 6.1}}, "binding energy of the lowest pair, eV": {"r²SCAN": 2.88, "PBEsol": 2.53, "RPBE": 2.64, "optB86b-vdW": 2.65}, "activation energy at a fixed concentration of vacancies, eV": {"r²SCAN": 1.91, "PBEsol": 1.59, "RPBE": 1.75, "optB86b-vdW": 1.6}, "r²SCAN binding energy of a pair 5.34 Å apart, partly with the quicker settings, eV": 0.41, "the path's highest hop that moves the guest": {"in which": "an atom of Ta moves 3.09 Å and the guest moves 1.27 Å", "its top over the lowest pair, eV": {"r²SCAN": 4.79, "PBEsol": 4.12, "RPBE": 4.39, "optB86b-vdW": 4.25}}, "directions": "That barrier is for travel within the (0 0 1) plane or any equivalent. A vacancy that goes further than 5.5 Å from the guest wasn't tried, and might open more directions at that barrier.", "migration barrier in all three dimensions (an upper bound), eV": {"r²SCAN": 5.12, "PBEsol": 4.43, "RPBE": 4.62, "optB86b-vdW": 4.57}, "agreement": "r²SCAN, PBEsol, RPBE and optB86b-vdW put the migration barrier from 4.12 to 4.79 eV, a spread of 14% of r²SCAN's value."}, "rates": {"about": "Each is log₁₀ of a rate in s⁻¹, as ν exp(−E/kT) with that functional's energy. ν is 3.1 THz, the frequency in a sine-shaped well of the limiting hop's r²SCAN height, length and mass. That leaves out the entropy and the number of equivalent hops, which can add two or more decades, and an error of 0.1 eV is 0.75 decades at 400 °C.", "one pair's passages over the highest saddle": {"100 °C": {"r²SCAN": -52.2, "PBEsol": -43.2, "RPBE": -46.8, "optB86b-vdW": -44.9}, "400 °C": {"r²SCAN": -23.4, "PBEsol": -18.4, "RPBE": -20.4, "optB86b-vdW": -19.3}, "800 °C": {"r²SCAN": -10.0, "PBEsol": -6.9, "RPBE": -8.1, "optB86b-vdW": -7.5}}}, "the lowest form, in r²SCAN": {"form": "The guest lies off the sites, 1.51 Å from the nearest. Empty sites: Ta (1.5 Å from the guest), Ta (1.5 Å from the guest).", "guest's nearest atoms' distances, Å": {"Ta": [2.78, 2.78, 2.78, 2.78, 3.39, 3.39, 3.4, 3.4], "C": [3.0, 3.0, 3.0, 3.0]}, "guest's moment, μB": 0.0, "relaxation volume, Å³": 3.5, "atoms around the guest (x y z from it, Å)": "Ta 0.81 2.31 1.31; Ta -2.40 0.46 -1.31; Ta 2.41 -0.46 1.31; Ta -0.80 -2.31 -1.31; C -0.75 1.41 2.54; C -0.84 1.35 -2.54; C 0.84 -1.36 2.54; C 0.75 -1.41 -2.54; Ta -2.27 2.20 1.24; Ta -0.76 3.07 -1.24; Ta 0.77 -3.07 1.24; Ta 2.27 -2.20 -1.24"}, "the highest saddle, in r²SCAN": {"on a hop in which": "an atom of Ta moves 3.09 Å and the guest moves 1.27 Å", "guest's nearest atoms' distances, Å": {"C": [2.68, 2.69], "Ta": [2.82, 2.83, 2.94, 2.97, 3.08, 3.1, 3.18, 3.21, 3.39, 3.43, 3.43]}, "guest's Bader charge, e": -0.47, "guest's Bader volume, Å³": 23.7, "guest's moment, μB": 0.0, "relaxation volume, Å³": 3.9, "atoms around the guest (x y z from it, Å)": "C -0.34 2.10 1.63; C -2.00 -0.72 1.65; Ta -0.34 -1.66 -2.25; Ta 1.28 1.13 -2.26; Ta 2.92 0.34 0.18; Ta 1.77 -1.81 1.55; Ta -1.89 1.11 -2.15; Ta -1.83 -2.47 0.36; Ta 1.20 2.92 0.33; Ta 1.19 1.09 2.77; Ta -0.53 -1.60 2.94; Ta -3.41 0.16 0.34; Ta -1.84 2.88 0.33"}, "path": {"about": "Energies here are r²SCAN's with the quicker settings, over form A, which is the lowest with the final ones. These hops can be repeated without end, and each round advances the guest by 2.69 Å along [1 2 0] on average.", "forms": {"A": {"energy, eV": 0.0, "form": "The guest lies off the sites, 1.51 Å from the nearest. Empty sites: Ta (1.5 Å from the guest), Ta (1.5 Å from the guest)."}, "B": {"energy, eV": 0.45, "form": "The guest is on a site of Ta, 0.25 Å from its centre. Empty or shared sites: C (2.2 Å from the guest), C (2.2 Å from the guest), Ta (3.0 Å from the guest). An atom of C (4.0 Å from the guest) lies off the sites, 2.08 Å from an atom of Ta. An atom of C (4.0 Å from the guest) lies off the sites, 2.08 Å from an atom of Ta."}, "C": {"energy, eV": 1.14, "form": "The guest is on a site of Ta, 0.46 Å from its centre. Empty or shared sites: C (2.0 Å from the guest), C (2.3 Å from the guest), Ta (2.7 Å from the guest). An atom of C (4.0 Å from the guest) lies off the sites, 2.14 Å from an atom of Ta. An atom of C (4.1 Å from the guest) lies off the sites, 2.11 Å from an atom of Ta."}, "D": {"energy, eV": 0.58, "form": "The guest lies off the sites, 1.54 Å from the nearest. Empty or shared sites: C (1.5 Å from the guest), Ta (1.6 Å from the guest), Ta (1.6 Å from the guest). An atom of C (3.8 Å from the guest) lies off the sites, 2.15 Å from an atom of Ta."}, "E": {"energy, eV": 1.77, "form": "The guest is on a site of Ta, 0.42 Å from its centre. Empty or shared sites: C (2.1 Å from the guest), Ta (4.3 Å from the guest). An atom of C (4.1 Å from the guest) lies off the sites, 2.14 Å from an atom of Ta."}}, "hops": [{"from": "B", "to": "C", "in which": "an atom of Ta moves 3.08 Å", "top, eV": 4.25}, {"from": "C", "to": "D", "in which": "an atom of C moves 2.33 Å and the guest moves 1.17 Å", "top, eV": 4.3}, {"from": "D", "to": "E", "in which": "an atom of Ta moves 3.09 Å and the guest moves 1.27 Å", "top, eV": 4.67}, {"from": "E", "to": "D", "in which": "an atom of Ta moves 3.09 Å and the guest moves 1.27 Å", "top, eV": 4.67}, {"from": "D", "to": "C", "in which": "an atom of C moves 2.33 Å and the guest moves 1.17 Å", "top, eV": 4.3}, {"from": "C", "to": "B", "in which": "an atom of Ta moves 3.08 Å", "top, eV": 4.25}]}, "notes_on_the_results": {"doubts": ["In r²SCAN the guest and a vacancy on the Ta sites still attract by 0.41 eV when 5.34 Å apart. If that comes from the cell's size, that site's solution, binding and activation energies are off by up to as much."]}, "run_times": ["r²SCAN relaxation of the perfect supercell, in our DFT code (108 atoms): 64 s on 16 vCPUs (AMD EPYC).", "r²SCAN single points at the full cutoff, on the fine mesh with a search for lower electronic states, and on the coarse mesh, in our DFT code, 2 runs (107 to 108 atoms): 641 to 657 s each on 16 vCPUs (AMD EPYC).", "single points in PBEsol, RPBE, optB86b-vdW, in our DFT code, 2 runs (107 to 108 atoms): 102 to 114 s each on 8 vCPUs (AMD EPYC).", "relaxations of a reference crystal or molecule in each functional, in our DFT code, 8 runs (1 to 8 atoms): 4 to 50 s each on 8 vCPUs (AMD EPYC, Intel Xeon 6975P-C).", "a search for forms and paths with the learned potential PET-OMat-S 1.0, which only proposes structures (107 atoms): 499 s on 8 vCPUs (AMD EPYC).", "a stretch of the search for the lowest path, which is many r²SCAN relaxations and elastic bands, in our DFT code, 2 runs (107 atoms): 183 to 693 s each on one H100.", "a search for forms and paths with the learned potential PET-MAD-S 1.6, which only proposes structures (107 atoms): 2,323 s on 8 vCPUs (Intel Xeon).", "r²SCAN single points at the full cutoff, on the fine mesh with a search for lower electronic states, and on the coarse mesh, in our DFT code, 5 runs (107 to 108 atoms): 27 to 30 s each on one H100.", "single points in PBEsol, RPBE, optB86b-vdW, in our DFT code, 2 runs (107 to 108 atoms): 9 to 26 s each on one H100.", "a search for single sites' forms with the learned potential PET-OMat-S 1.0, which only proposes structures, 2 runs (107 to 108 atoms): 45 to 214 s each on 4 vCPUs (AMD EPYC, Intel Xeon).", "r²SCAN relaxations of one site, in our DFT code, 2 runs (107 to 108 atoms): 98 to 220 s each on 8 vCPUs (AMD EPYC, AMD EPYC 9755)."]}